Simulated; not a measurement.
{"title": "Electromigration barriers: the Si vacancy on reconstructed PdSi(100)", "crystal": {"formula": "PdSi", "structure": "MnP type", "space group": "Pnma (62)", "r²SCAN conventional cell's edges in Å, and its angles": [5.583, 3.45, 6.13, 90.0, 90.0, 90.0]}, "face": "A bare cut that is reconstructed in two of its own cells, with periods of 7.0 and 6.9 Å, at 61° and 0° to [010]. That is the lowest such form that was found, 0.11 J/m² under the relaxed ideal cut in r²SCAN, without spin. The learned potentials PET-MAD and PET-OMat, and our earlier runs of defects on this face, proposed such forms, and DFT relaxed the likely ones. A wider reconstruction, or another cut or composition, may be lower still. It has Si outermost. The face was chosen before that search, among relaxed ideal cuts. Of this plane's 3 cuts this was the lowest in r²SCAN, at the exact composition. Those cuts are all between whole layers. A face with only part of its top layer wasn't among them, and can be lower.", "method": "Plane-wave PAW DFT, in a periodic slab of 90 atoms, 10.0 Å thick, with its lowest layers held, about 15 Å of vacuum and a dipole correction, at the perfect crystal's lattice at 0 K, with no spin–orbit coupling or zero-point energy. The learned potential PET-MAD proposed the starting structures, and gives none of the values. Structures and vibrations are r²SCAN's, without spin, with 0.25 eV of Gaussian smearing and k-points about 0.26 Å⁻¹ apart. Energies are single points on an interpolated mesh that is twice as fine, extrapolated from 0.15 eV of smearing to none, each with a search for lower electronic and magnetic states at 0.26 Å⁻¹. PBEsol and RPBE take those structures, scaled to their own volumes of the crystal. The smooth cutoff's middle is 390 eV in r²SCAN and 360 eV in the others.", "lab_check": "This method missed its lab check. The main method differed from 11 measured barriers of a metal's own adatom, on faces of Al, Cu, Ir, Rh and W, by 22% on average (9 too high), and gave no value for 1 more. Our limit for passing is 20%. Vacancies, formation energies and compounds' faces are unchecked.", "our_tests": "In r²SCAN, on pure metals, larger slabs moved 47 defects' easiest barriers on average by 5% of their mean size (0.29 eV at most, and 8 by over 10%), their formation energies by 10% (0.22 eV, and 22), and 39 activation energies by 4% (0.28 eV, and 7). Denser k-points moved barriers and activation energies by under 1% on average, and δD's prefactor by up to twofold. Compounds' faces weren't tested so. A search can miss a lower form or route. ", "about": "As this defect travels it carries 1 Si atom the other way. A migration barrier is the highest saddle of the lowest route found on which the defect advances without end, over the lowest form that has the same atoms, which needn't lie on that route. How much it carries depends on its number too, so the activation energy adds its formation energy, with atoms taken from or given to the bulk. That is an effective energy at 300 °C, with the chemical potentials that the bulk's single defects set at the exact composition. δD is its number per area in equilibrium, with its vibrations' entropy, times its diffusion coefficient and an atom's volume, on a terrace with no steps or thermal expansion. Neither δD nor the activation energy is given where it forms for under 0.15 eV in this slab, since a face with so cheap a defect wouldn't stay in this form. Rates are from classical harmonic transition-state theory, with the forms in equilibrium with each other, and are poor for barriers under about 0.15 eV. All methods use r²SCAN's vibrations of all the free atoms, in which any mode under 0.7 THz counts as that, but for a saddle's unstable one. Diffusion is that of a walk on the listed hops. A hop with no prefactor of its own takes that of r²SCAN's limiting one, and a form with no vibrations of its own takes the entropy of r²SCAN's lowest. The walk's count of parallel paths can be threefold off. The temperatures stand for a working chip, an accelerated test and the hottest step in making its wiring, at zero pressure. The current's force isn't calculated here. Lengths are in Å, volumes in Å³, charges in e and moments in μB. Bader charges are rough, and are left out where the program found their basins unstable. In r²SCAN the Si vacancy on (100) rests at 0 K as 2 × Si vacancy and Si adatom, which is 0.09 eV lower, and its barrier counts from there.", "search": {"about": "The potential tried hops of near atoms of either element into an empty site, and of two in a chain where one alone fell back. The defect had to stay within about 5 Å across, with at most three further misplaced atoms or empty sites, and no deeper than 1.6 Å, not counting any rise of the reconstruction. That width left out its displaced neighbours. It sought no saddle over 7 eV. r²SCAN screened the likely hops by single points, and refined the lowest routes by climbing-image elastic bands.", "on the potential": {"forms": 38, "elastic bands": 236}, "in r²SCAN": {"single points": 14, "relaxations": 5, "elastic bands": 0}}, "effective formation energy of its lowest form, eV": {"r²SCAN": 0.5}, "supercell": [[10.3501, 6.1305, 0.0], [-10.3501, 6.1305, 0.0], [0.0, 0.0, 24.0]], "top layers of the clean face, in r²SCAN": {"Si": {"mean Bader charge": 0.28}}, "forms, with energies over each method's lowest": [{"form": 1, "energy, eV": {"r²SCAN": 0.0, "PBEsol": 0.0, "RPBE": 0.0}, "in r²SCAN": {"parts": [{"part": "Si vacancy", "site's depth under the top": 0.6, "neighbours": {"Pd": "1 at 2.41, 1 at 2.65, 1 at 2.80", "Si": "1 at 2.58, 1 at 2.64"}, "neighbours in the perfect cell": {"Si": "1 at 2.31, 2 at 2.66", "Pd": "1 at 2.40, 2 at 2.58"}, "neighbours' mean Bader charges": {"Pd": -0.56, "Si": 0.71}}, {"part": "Si vacancy", "site's depth under the top": 0.0, "neighbours": {"Pd": "1 at 2.43, 1 at 2.58, 1 at 2.63"}, "neighbours in the perfect cell": {"Si": "1 at 2.31", "Pd": "1 at 2.42, 2 at 2.53"}, "neighbours' mean Bader charges": {"Pd": -0.6}}, {"part": "Si adatom", "height over the top": -0.32, "straight beneath": "no atom", "neighbours": {"Pd": "1 at 2.36, 1 at 2.40, 1 at 2.68", "Si": "1 at 2.53, 1 at 2.59"}, "Bader charge": 0.43}], "the parts' distances from each other": [2.31, 4.45, 2.59], "structure": {"elements, in order": "Si18Pd24Si23Pd24", "positions": [[0.8625, 5.6875, 7.4988], [4.3126, 5.6875, 7.4988], [2.5875, 2.6223, 8.3258], [-4.3125, 8.7528, 8.3258], [0.8625, 3.5083, 10.2904], [4.3126, 3.5083, 10.2904], [-6.0376, 5.6875, 7.4988], [-2.5875, 5.6875, 7.4988], [-4.3126, 2.6223, 8.3258], [-0.8625, 2.6223, 8.3258], [4.3126, 9.6388, 10.2904], [-2.5875, 3.5083, 10.2904], [7.7626, 5.6875, 7.4988], [-9.4876, 5.6875, 7.4988], [-0.8625, 8.7528, 8.3258], [2.5876, 8.7528, 8.3258], [-2.5875, 9.6388, 10.2904], [0.8625, 9.6388, 10.2904], [2.5875, 4.2367, 6.5], [6.0376, 4.2367, 6.5], [0.8625, 1.8939, 6.5331], [-6.0376, 8.0244, 6.5331], [2.5875, 4.9591, 9.2916], [6.0376, 4.9591, 9.2916], [0.8625, 1.1714, 9.3247], [-6.0376, 7.3019, 9.3247], [-4.3126, 4.2367, 6.5], [-0.8625, 4.2367, 6.5], [4.3126, 8.0244, 6.5331], [-2.5875, 1.8939, 6.5331], [-4.3126, 4.9591, 9.2916], [-0.8625, 4.9591, 9.2916], [4.3126, 7.3019, 9.3247], [7.7626, 7.3019, 9.3247], [-0.8625, 10.3672, 6.5], [2.5876, 10.3672, 6.5], [-2.5875, 8.0244, 6.5331], [0.8625, 8.0244, 6.5331], [-0.8625, 11.0896, 9.2916], [-7.7626, 4.9591, 9.2916], [-2.5875, 7.3019, 9.3247], [0.8625, 7.3019, 9.3247], [-7.7774, 6.5584, 11.1596], [-4.3258, 6.5772, 11.143], [0.8226, 5.6347, 13.254], [4.3341, 5.677, 13.1153], [2.5551, 2.7985, 14.0779], [-4.3975, 8.8156, 14.0238], [2.677, 7.4769, 16.2123], [6.046, 6.5787, 11.148], [9.5262, 6.5584, 11.1497], [-6.0581, 5.7129, 13.1053], [-2.5864, 5.6615, 13.1918], [-4.134, 2.7874, 14.0133], [-0.8066, 2.6858, 14.008], [4.1502, 9.5181, 15.9154], [-6.105, 5.6445, 16.5482], [-0.8867, 6.5443, 11.1663], [2.5923, 6.5617, 11.1547], [7.7682, 5.6954, 13.1061], [-9.4914, 5.6991, 13.184], [-0.9218, 8.8168, 14.0027], [2.5689, 8.7798, 13.9713], [-2.618, 9.579, 15.8643], [7.7831, 5.6601, 16.5409], [2.5539, 4.2326, 12.083], [6.0265, 4.2162, 12.035], [0.8702, 1.8878, 12.0911], [-6.0654, 8.024, 12.1068], [2.6749, 5.2216, 14.7593], [6.1043, 4.9908, 14.728], [0.9075, 1.2833, 14.8199], [-6.12, 7.3912, 14.8586], [-4.2995, 4.2322, 12.046], [-0.8331, 4.1978, 12.0304], [4.3085, 8.0113, 12.094], [-2.5327, 1.885, 12.0928], [-4.4346, 5.0195, 14.7714], [-0.923, 4.9848, 14.7236], [4.6367, 7.349, 14.8332], [7.8137, 7.3809, 14.8412], [-0.8528, 10.3496, 12.0323], [2.558, 10.3466, 12.0342], [-2.6045, 8.0068, 12.0988], [0.8452, 7.9677, 12.0922], [-0.9245, 11.1303, 14.7306], [-7.7093, 4.9819, 14.7174], [-2.6538, 7.4152, 14.8635], [0.759, 7.3967, 14.8458]]}}}, {"form": 2, "energy, eV": {"r²SCAN": 0.07, "PBEsol": 0.02, "RPBE": 0.04}, "in r²SCAN": {"parts": [{"part": "Si vacancy", "site's depth under the top": 0.6}, {"part": "Si vacancy", "site's depth under the top": 0.0}, {"part": "Si adatom", "height over the top": -0.92, "straight beneath": "Si, 5.3 down", "neighbours": {"Pd": "1 at 2.36, 1 at 2.42, 1 at 2.43", "Si": "1 at 2.57, 1 at 2.62"}}], "the parts' distances from each other": [2.31, 3.44, 4.08]}}, {"form": 3, "energy, eV": {"r²SCAN": 0.09, "PBEsol": 0.06, "RPBE": 0.06}, "in r²SCAN": {"parts": [{"part": "Si vacancy", "site's depth under the top": 0.0}]}}, {"form": 4, "energy, eV": {"r²SCAN": 0.25, "PBEsol": 0.19, "RPBE": 0.22}, "in r²SCAN": {"parts": [{"part": "Si vacancy", "site's depth under the top": 0.6}, {"part": "Si vacancy", "site's depth under the top": 0.0}, {"part": "Si adatom", "height over the top": -1.18, "straight beneath": "no atom", "neighbours": {"Pd": "1 at 2.29, 1 at 2.41, 1 at 2.46", "Si": "1 at 2.55"}}], "dumbbell": "Si and Pd share Pd's site, 2.29 Å apart.", "the parts' distances from each other": [2.31, 3.28, 3.02], "other atoms far off any site, with that distance": [["Pd", 1.27]]}}], "hops, with energies likewise": [], "directions": {"along [010]": "The search found no route that advances without end.", "across [010]": "The search found no route that advances without end."}, "for reference, copper's vacancy on (111), calculated alike": {"migration barrier, eV": {"r²SCAN": 0.74, "PBEsol": 0.75, "RPBE": 0.63}, "activation energy, with its formation, eV": {"r²SCAN": 1.61, "PBEsol": 1.68, "RPBE": 1.35}}, "doubts": ["Some of these results are doubtful; see the notes after them."], "notes_on_the_results": {"doubts": ["In r²SCAN the Pd vacancy on (100) forms for under 0.15 eV, so in equilibrium this face wouldn't stay in this form.", "In r²SCAN the Si adatom on (100) forms for under 0.15 eV, so in equilibrium this face wouldn't stay in this form."]}, "run_times": ["r²SCAN relaxation of the crystal, and its stresses in each functional, in the DFT code (8 atoms): 150 s on 16 vCPUs (AMD EPYC).", "r²SCAN relaxation of the clean face in the DFT code (30 atoms): 11 s on 16 vCPUs (AMD EPYC).", "r²SCAN relaxation, 6 runs (89 to 90 atoms): 9 to 14 s each on one H100.", "r²SCAN single point, with a search for lower electronic states, in the DFT code, 5 runs (89 to 90 atoms): 21 to 28 s each on one H100.", "PBEsol single point, with a search for lower electronic states, in the DFT code, 5 runs (89 to 90 atoms): 14 to 20 s each on one H100.", "RPBE single point, with a search for lower electronic states, in the DFT code, 5 runs (89 to 90 atoms): 14 to 25 s each on one H100.", "r²SCAN vibrations in the DFT code (90 atoms): 61 s on one H100.", "search for forms and paths on a learned potential (89 atoms): 3,673 s on 16 vCPUs (AMD EPYC).", "r²SCAN single points on proposed structures in the DFT code, 3 runs (89 atoms): 10 to 14 s each on one H100.", "r²SCAN vibrations, for some of the atoms, in the DFT code, 3 runs (89 atoms): 89 to 101 s each on one H100.", "search for forms and paths on a learned potential (89 atoms): 2,375 s on 32 vCPUs (AMD EPYC)."]}